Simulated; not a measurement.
{"formula": "Al2O3", "space_group": "R-3c", "property": "the gap and the moments in a hybrid functional", "method": {"name": "a hybrid functional, starting from the crystal as relaxed in r²SCAN", "program": "dft", "settings": {"hybrid": "PBE0"}, "run_in": "PBE0", "as_run": ["The DFT code calculated the crystal as relaxed in r²SCAN, with no atom moved, in PBE0, which has 25% exact exchange at every range, with the rest of exchange and correlation from PBE."], "in_general": "Bands and any moments are made self-consistent in the hybrid from the ground state's magnetic order, with atoms held and without spin–orbit coupling. The less a crystal screens, the more exact exchange it needs. In our tests against 125 nonmagnetic solids' measured gaps, HSE06 was mostly nearer where PBE0 gave under 5 eV, which averaged 0.5 too wide. PBE0 was nearer above. Beyond 6.5 eV both fell short. The DFT code gives the levels and the moments, and our own scripts find the band edges among them."}, "notes": ["The DFT code calculated the crystal as relaxed in r²SCAN, with no atom moved, in PBE0, which has 25% exact exchange at every range, with the rest of exchange and correlation from PBE."], "structure": {"cell": {"a": 4.759, "c": 12.995}, "sites": [["Al", "12c", 0, 0, 0.1481], ["O", "18e", 0.3064, 0, 0.25]], "relaxed_in": "r²SCAN", "starting_structure": "a measured one from the Crystallography Open Database"}, "values": {"band_gap_by_PBE0_in_eV": 8.85}, "notes_on_the_results": {"notes": ["Band gap (PBE0): 8.85 eV, direct, at Γ. r²SCAN's own gap is 7.14 eV, and direct."]}, "run_times": {"this_calculation": ["PBE0 single point with band energies (10 atoms, 4×4×4 k-mesh, bands at 1 k-point): 15 s on 16 vCPUs (Intel Xeon)."]}}